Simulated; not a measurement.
{"formula": "CsTh2(PO4)3", "space_group": "C2/c", "property": "relaxed structure and formation energy", "method": {"name": "r²SCAN", "program": "our DFT code", "known_error": "On oxides and halides in our tests, it missed measured formation enthalpies by 0.07 eV per atom and volumes by 1% on average. Its competing phases and elements may have used any of our builds. Put on one zero, their energies agreed within 0.13 meV per atom in nine of ten, but about one magnetic run in fifty ended in another state."}, "notes": ["A learned potential took the relaxation's first steps, and DFT finished it. No distortion of lower symmetry was looked for, except any that an order of spins or orbitals brings, so the crystal may be unstable against one.", "The values with spin–orbit coupling rest on a further run, with no atom moved. All the others leave it out. In our tests on ThN and ThTe, the coupling raised the formation energy by 0.01 eV per atom in our DFT code, but by 0.06 and 0.03 in VASP.", "The hull is built from a list of measured and predicted phases of these elements, in the same method. Most of those were relaxed by a learned potential and then loosely by DFT, which in a few left the potential's cell as it was.", "In our tests the cohesive energies of Th to Cm missed by up to 1 eV per atom.", "A label such as P1 counts that element's sites, in the structure's order.", "The formation energy is relative to bcc Cs, fcc Th, black P (measured enthalpies usually start from red P or else from white P, which lies higher) and O₂ molecules.", "Our list of phases has no other structure of this formula, so none was compared.", "Thorium has no stable isotope, so this crystal is radioactive.", "The gap in r²SCAN is typically 20 to 30% too narrow, by our tests."], "values": {"formation_energy_eV_per_atom": -3.128, "energy_above_hull_meV_per_atom": 0, "cohesive_energy_eV_per_atom": 6.28, "band_gap_eV": 5.24, "gap_is_direct": false, "least_direct_gap_eV": 5.25, "density_g_per_cm3": 5.84, "volume_Å3_per_atom": 13.93, "magnetic_order": "none", "formation_energy_with_spin_orbit_eV_per_atom": -3.128, "band_gap_with_spin_orbit_eV": 5.23, "least_direct_gap_with_spin_orbit_eV": 5.25, "dimensions_of_bonding": 3, "is_polar": false, "nearest_neighbours_Å": {"P–O": 1.52, "Th–O": 2.38, "Cs–O": 2.97}, "neighbours": {"Cs": "10 O (6 at 2.97, 2 at 3.26 and 2 at 3.56 Å) [4 more O at 3.89 to 3.96 Å]", "Th": "9 O at 2.38 to 2.64 Å", "P1 and P2": "4 O at 1.52 to 1.56 Å", "O1": "1 P at 1.53 Å, 1 Th at 2.41 Å and 2 Cs at 2.97 and 3.26 Å", "O2": "1 P at 1.55 Å, 2 Th at 2.57 and 2.64 Å and 1 Cs at 2.97 Å", "O3": "1 P at 1.52 Å, 1 Th at 2.39 Å and 1 Cs at 2.97 Å", "O4": "1 P at 1.52 Å, 1 Th at 2.38 Å and 1 Cs at 3.56 Å", "O5 and O6": "1 P at 1.56 Å and 2 Th at 2.49 to 2.52 Å"}, "shortest_distances_of_other_pairs_Å": {"Cs–P": 3.49}, "lowest_mixture_of_other_formulas": [{"formula": "Th4(PO4)4(P2O7)", "space_group": "Pmc2_1", "share_of_atoms": 0.611, "formation_energy_eV_per_atom": -3.131, "structure_is_from": "the Materials Project"}, {"formula": "Cs2Th(PO4)2", "space_group": "I4_1/amd", "share_of_atoms": 0.361, "formation_energy_eV_per_atom": -2.931, "structure_is_by_analogy": true}, {"formula": "ThO2", "space_group": "Fm-3m", "share_of_atoms": 0.028, "formation_energy_eV_per_atom": -4.194, "structure_is_from": "the Materials Project"}], "energy_above_that_mixture_meV_per_atom": -40}, "measured": ["Measured on CsTh2(PO4)3 (monoclinic, Cc): density 6.014 g/cm³ (X-ray diffraction)."], "structure": {"cell": {"a": 17.996, "b": 6.992, "c": 8.189, "beta": 103.22}, "sites": [["Cs", "4e", 0, 0.0879, 0.25], ["Th", "8f", 0.155, 0.4065, 0.0318], ["P", "4e", 0, 0.5889, 0.25], ["P", "8f", 0.1929, 0.0918, 0.6791], ["O", "8f", 0.0275, 0.2937, 0.9108], ["O", "8f", 0.0718, 0.4694, 0.2428], ["O", "8f", 0.1473, 0.0931, 0.1445], ["O", "8f", 0.156, 0.2563, 0.5681], ["O", "8f", 0.2044, 0.1521, 0.8671], ["O", "8f", 0.2229, 0.4466, 0.3304]], "relaxed_in": "r²SCAN", "before_relaxation": {"source": "a calculated one from the Materials Project", "space_group": "C2/c", "cell": {"a": 17.967, "b": 6.983, "c": 8.172, "beta": 103.06}, "sites": [["Cs", "4e", 0, 0.0889, 0.25], ["Th", "8f", 0.1549, 0.4066, 0.0321], ["P", "4e", 0, 0.5903, 0.25], ["P", "8f", 0.1929, 0.0916, 0.6791], ["O", "8f", 0.0273, 0.2927, 0.9108], ["O", "8f", 0.0717, 0.4708, 0.2424], ["O", "8f", 0.1476, 0.0934, 0.145], ["O", "8f", 0.156, 0.2559, 0.5684], ["O", "8f", 0.2043, 0.1519, 0.867], ["O", "8f", 0.2229, 0.4465, 0.3309]]}}, "notes_on_the_results": {"notes": ["Through its 9 O, Th shares edges with 3 Th and 2 P, and corners with 5 P. Through its 4 O, P1 shares edges with 2 Th, and corners with 2 Th. Through its 4 O, P2 shares an edge with 1 Th, and corners with 4 Th. That count leaves out Cs.", "The relaxed crystal is itself among the listed phases, one from the Materials Project, and the Materials Project or the COD lists a sample in its space group.", "No moments survive from a start with parallel spins.", "The band gap is indirect, from Γ to a point near k = (0.75, 0.17, −0.13). The least direct gap lies at Γ. Here k is in the reciprocal axes of the conventional cell."]}, "run_times": {"relaxation_and_ground_state": ["The learned potential PET-MAD, first guess at the structure, which DFT may not use (36 atoms): 13 s on 4 vCPUs (Intel Xeon).", "Our DFT code, r²SCAN single point, 2 runs (36 atoms): 20 s (30 k-points, spin-polarised) and 22 s (100 k-points) on 16 vCPUs (AMD EPYC).", "Our DFT code, r²SCAN single point (36 atoms, 15 k-points): 19 s on 4 vCPUs (AMD EPYC).", "Our DFT code, r²SCAN relaxation (36 atoms, 30 k-points, 6 steps): 18 s on 16 vCPUs (AMD EPYC).", "Our DFT code, r²SCAN single point with band energies, 2 runs (36 atoms, 30 k-points): 19 s (bands at 20 k-points) and 26 s (bands at 65 k-points) on 16 vCPUs (AMD EPYC).", "Our DFT code, r²SCAN+SOC single point with band energies (36 atoms, 15 k-points, bands at 12 k-points): 32 s on 16 vCPUs (AMD EPYC).", "Together these used 39 vCPU-minutes."]}}